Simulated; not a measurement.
{"formula": "Ba2InTaO6", "space_group": "Fm-3m", "property": "point defect", "of": {"defect": "F on O's site"}, "method": {"name": "r²SCAN supercell at one k-point, searched from several starting structures in PBEsol, corrected for its size, and set against HSE06's band edges", "program": "VASP 6.6.1, with our DFT code for the band edges and the permittivity, and pydefect 0.10.1 for the correction"}, "notes": ["Only the nearest neighbours are listed, so longer bonds may be left out. In such a compound of Ta, HSE06's gap may be too wide as well as too narrow, and the levels' depths err with it. The edges' error also passes into the formation energies of charged states, and of those with a shallow or localised carrier.", "The remaining notes are on the crystal's structure and ground state.", "In a wide-gap oxide of Ti, V, Nb, Ta, Mo or W, the gap in r²SCAN is typically 0 to 15% below the measured edge of absorption, by our tests."], "caution": "Some of these results are doubtful; see the notes after them.", "structure": {"cell": {"a": 8.305}, "sites": [["Ba", "8c", 0.25, 0.25, 0.25], ["In", "4a", 0, 0, 0], ["Ta", "4b", 0.5, 0.5, 0.5], ["O", "24e", 0.2604, 0, 0]], "relaxed_in": "r²SCAN", "starting_structure": "a calculated one from the Materials Project"}, "values": {"host_band_gap_eV": 5.88, "stable_charges": [1, 0], "further_charges_may_be_stable": true, "transition_levels": [{"charges": "+1/0", "above_valence_band_eV": 4.82, "below_conduction_band_eV": 1.06, "kind": "electron localised at the defect"}], "formation_energy_with_fermi_level_at_valence_band_top_eV": {"+1": -2.51, "0": 2.31}, "formation_energy_with_fermi_level_in_mid_gap_eV": 0.43, "growth_for_these_energies": {"favours_the_defect": "most", "chemical_potentials_from_elements_at_0_K_eV": {"F": -4.36, "O": -3.09}, "in_equilibrium_with": ["elemental In", "solid BaF₂ from the Materials Project", "solid BaTa₂O₆ (structure by analogy)"]}, "unpaired_electrons": {"+1": 0, "0": 1}, "capture_of_a_carrier": {"charge_before": 0, "captures": "hole", "zero_phonon_line_eV": 4.82, "relaxation_energy_eV": 1.04, "mean_phonon_energy_meV": 81, "huang_rhys_factor": 12.8, "classical_barrier_to_nonradiative_capture_eV": 3.42, "emission_peak_if_radiative_eV": 3.78, "emission_width_at_300_K_eV": 0.72}}, "ground_state": {"method": "r²SCAN", "program": "our DFT code", "energy_above_hull_meV_per_atom": 0, "magnetic_order": "none"}, "notes_on_the_results": {"notes": ["Charges from +1 to −3 were calculated, in a supercell of 60 atoms whose images lie 10.2 Å apart. There, at one mean-value k-point, away from Γ, VASP relaxed 17 defect structures with PBEsol, and then, with r²SCAN, the best at each charge that the defect held. A relaxation stops, often at its first step in the second functional, once it is predicted to gain under 4 meV more in the first or 8 meV in the second, and that gain is counted. One that runs out of steps may have up to 50 meV left. The size correction (after Kumagai and Oba) uses a static permittivity of 26.", "Aligned by the mean electrostatic potential, HSE06's valence-band top lies 0.76 eV below r²SCAN's, and its conduction-band bottom 0.33 eV above r²SCAN's, whose gap is 4.79 eV with the supercell's settings. These values leave out spin–orbit coupling, which narrows the ground state's gap by 0.05 eV. Unless it is said below, a deep level stays put while those edges move, so its depth changes by that edge's shift.", "At the level (+1/0) the electron is localised on a single Ta (one with 1 F and 5 O neighbours). Its energy is taken from the orbital that it fills, in the distorted cell with that orbital empty, since r²SCAN would spread it out, and moves with the conduction-band bottom from r²SCAN to HSE06.", "At a charge of +1, it has 1 Ta at 2.21 Å, 1 In at 2.25 Å and 4 Ba at 2.91 to 3.03 Å, where O had 1 Ta at 1.99 Å, 1 In at 2.16 Å and 4 Ba at 2.94 Å. At a charge of −3, it has 1 Ta at 2.06 Å, 1 O at 2.41 Å and 2 Ba at 2.50 Å, where O had 1 Ta at 1.99 Å and 1 In at 2.16 Å (of which 1 In is now 2.65 Å away), and lies 1.4 Å off the site, and one O atom has moved 1.3 Å towards the defect's site. At a charge of 0 the defect has the localised electron. 76% of its orbital is on one Ta. The Ta's 5 bonds to O, of 1.86 to 1.97 Å, lengthen by between 0.01 and 0.12 Å, and its bond to F, of 2.21 Å, shortens by 0.02 Å.", "At a charge of −1 it or the atoms near it can rearrange, but the best such structure that was found misses being stable by 0.01 eV where it comes nearest: it has 1 Ta at 2.07 Å, 1 O at 2.39 Å and 2 Ba at 2.51 Å, where O had 1 Ta at 1.99 Å and 1 In at 2.16 Å (of which 1 In is now 2.61 Å away), and lies 1.3 Å off the site, and one O atom has moved 0.7 Å away from the defect's site.", "At a charge of 0 the defect can capture a hole from the valence-band top, which frees 4.82 eV. The atoms then move, by 2.3 amu^½ Å in mass-weighted distance, and give 1.04 eV to phonons, so the emission peaks at 3.78 eV. Of that relaxation, 0.38 eV is the correction for the cell's size, mostly for the ions' polarisation beyond it. The motion and its forces are only those within the cell. By the forces that set off that motion, the phonons' mean energy is 81 meV, and so the Huang–Rhys factor is 13. That makes the band 0.68 eV wide at half its height in the cold, and 0.72 eV at 300 K. The two states' parabolas cross 3.4 eV up, which is the classical barrier to capture without light. Any error in HSE06's gap passes into these energies. Stiff modes rule the phonons' mean energy, so the Huang–Rhys factor is a lower bound. The hole is taken from its band's edge, though by this method it first traps itself in this crystal, by 0.40 eV, which would lower the zero-phonon line by as much. In our tests in GaN, this method's emission peaks were 0.15 to 0.9 eV too low.", "At a charge of −3 at least one starting structure didn't settle, or rearranged the whole cell, and is left out.", "A charge more negative than −1 would be unusual for this defect, and isn't counted. Its last electrons may be trapped on the host's atoms beside it. By this method an electron also traps itself in the perfect crystal, by 0.62 eV, so no more than the rest of its depth binds it to the defect. Whether a charge more negative than 0 is stable isn't known, since that turns on an energy that this method can't give.", "These numbers aren't settled, and are only for information. With the Fermi level at the valence-band top, the formation energy came out at 7.41 eV at a charge of −1, 12.71 eV at −2 and 17.57 eV at −3. Counted from the valence-band top, the runs put the level (0/−3) at 5.09 eV.", "F₂ and O₂ are taken as no richer than at 1000 K and 1 bar, and all else is at 0 K. With the Fermi level less than 2.51 eV above the valence-band top its energy is below zero, so it would form until it had pushed the Fermi level back."], "on_the_method": {"known_error": "Twenty donors' levels were 0.15 eV from measured ones on average, but the seven deeper than 0.1 eV were 0.4 off and the worst 1.4; formation energies were 0.5 eV off for Schottky and Frenkel pairs, nearly all in halides, and a like calculation of neutral oxygen vacancies was 0.8 eV off."}}, "run_times": {"this_property": ["Our DFT code, HSE06 single point with band energies (10 atoms, 4×4×4 k-mesh, bands at 1 k-point): 33 s on 16 vCPUs (Intel Xeon).", "Our DFT code, r²SCAN single point with band energies (10 atoms, 5×5×5 k-mesh, bands at 4 k-points): 6 s on 4 vCPUs (Intel Xeon).", "Our DFT code, r²SCAN DFPT Γ-point phonons, permittivity and Born charges with their ground state (10 atoms, 4×4×4 k-mesh, further k-points of its own for the field's response): 30 s on 4 vCPUs (AMD EPYC).", "pydefect, finite-size charge corrections, 22 runs: 1 to 4 s each on 4 vCPUs, summing to 45 s.", "Its runs, timed or not, include those on the perfect crystal, and any on an element, but not those behind its hull of competing phases."]}}